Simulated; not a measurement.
{"formula": "Cr3B7O13F", "space_group": "F-43c", "property": "orbital make-up of the electronic states", "method": {"name": "r²SCAN+U (U = 1 eV on Cr), with Löwdin's projections of the states", "program": "our DFT code", "known_error": "In our tests on eleven compounds of Cr to Ni, VASP's U, which acts on other orbitals than our DFT code's, gave the d states 1 to 9 points more of the valence edge, in one made the lowest empty state another band's, and moved the d states' centre up by up to 0.4 eV and the anion's p down by up to 0.6 in the five where those were compared, while another choice of orbitals often changes a share by 10 to 60% of itself."}, "notes": ["Our DFT code projects the states on free atoms' orbitals, made orthogonal by Löwdin's method, and our own script averages over energy, so counts and shares are approximate.", "A shell's centre is the mean energy of the middle 80% of its filled states, over all its element's atoms, and its marks are the means around their 10% and 90% points. Its count includes its share of the bonds, so a formally empty shell has one too.", "Energies are from the valence-band top, and states are counted down to −12 eV. A shell may have gaps between its marks, so its centre is a mean and needn't be a level. Weight in a distant band can pull a mark far out, and the centre too.", "The U lowers the filled states of the shell that it acts on and raises the empty ones, so these figures depend on its size.", "The shares of the highest filled and the lowest empty state are means over any states that are degenerate with them. Those within 0.3 eV can differ, since a flatter band nearby can outweigh that state.", "The rest of the states lies in shells that aren't named, such as most elements' outer s, or in no orbital, as between the atoms. Most metals' empty p shells aren't projected on, so their neighbours' counts and shares take in part of that weight.", "The remaining notes are on the crystal's structure and ground state.", "In our tests on oxides, the gap in r²SCAN with a U missed measured ones by 0.5 eV on average, and was about as often too wide as too narrow.", "r²SCAN+U can choose the wrong magnetic order, or give one to a crystal that really has none."], "caution": "Some of these results are doubtful; see the notes after them.", "structure": {"cell": {"a": 12.074}, "sites": [["Cr", "24c", 0, 0.25, 0.25], ["B", "24d", 0.25, 0, 0], ["B", "32e", 0.0801, 0.0801, 0.0801], ["O", "8a", 0, 0, 0], ["O", "96h", 0.0188, 0.0969, 0.1799], ["F", "8b", 0.25, 0.25, 0.25]], "relaxed_in": "r²SCAN+U (U = 1 eV on Cr)", "starting_structure": "a calculated one from the Alexandria database"}, "values": {"filled_shells": {"Cr 3d": {"electrons_per_atom": 4.4, "centre_eV": -1.21, "lower_mark_eV": -5.0, "upper_mark_eV": -0.1}, "B 2p": {"electrons_per_atom": 1.1, "centre_eV": -8.02, "lower_mark_eV": -10.1, "upper_mark_eV": -4.9}, "O 2p": {"electrons_per_atom": 4.9, "centre_eV": -5.88, "lower_mark_eV": -10.0, "upper_mark_eV": -3.2}, "F 2p": {"electrons_per_atom": 5.8, "centre_eV": -1.97, "lower_mark_eV": -2.1, "upper_mark_eV": -1.3}}, "shares_within_0.3_eV_of_the_valence_band_top_percent": {"Cr 3d": 77, "F 2p": 13, "O 2p": 3, "the rest": 7}, "shares_within_0.3_eV_of_the_conduction_band_bottom_percent": {"Cr 3d": 76, "O 2p": 13, "B 2p": 2, "the rest": 9}, "shares_of_the_highest_filled_state_percent": {"Cr 3d": 78, "F 2p": 13, "O 2p": 3, "the rest": 5}, "shares_of_the_lowest_empty_state_percent": {"Cr 3d": 77, "O 2p": 12, "B 2p": 2, "the rest": 9}}, "ground_state": {"method": "r²SCAN+U", "program": "our DFT code", "energy_above_hull_meV_per_atom": 7, "magnetic_order": "antiferromagnetic", "kind_of_order_is_decided_in_this_method": false}, "notes_on_the_results": {"notes": ["What a shell has below the lowest energy that is counted, as in the 2s bands of N, O and F, is left out, so its count can be short. That limit may run through a band here, so the marks and centres of B 2p may depend on it.", "The remaining notes are on the crystal's structure and ground state.", "The lowest calculated mixture of competing phases rests on the fitted energy of Cr, with which that metal's compounds are usually off by 0.1 eV for each of its atoms, and seldom by over 0.3. Alloys and other metal-rich compounds of Cr are left out in r²SCAN+U, and one of them might lower the mixture.", "The magnetic order is undecided, since the lowest states are too close to rank with confidence.", "The gap depends on the order: in r²SCAN+U and on the same k-points, another state, with a net moment of 4.0 μB per formula unit, has a gap that is 0.36 eV narrower.", "The electrons with a U may settle in several states, and this is the lowest that a search found in this cell."]}, "run_times": {"this_property": ["Our DFT code, r²SCAN+U single point with density of states (48 atoms, 4×4×4 k-mesh, 8×8×8 k-mesh for the density of states, spin-polarised): 6.1 min on 16 vCPUs (AMD EPYC)."]}}